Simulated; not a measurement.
{"formula": "SrPdGe", "space_group": "I4_1md", "property": "orbital make-up of the electronic states", "method": {"name": "r²SCAN, with Löwdin's projections of the states", "program": "our DFT code", "known_error": "In our tests on 61 crystals, our DFT code and VASP agreed within 0.05 eV on a centre and 1 point on a share nine times in ten, but another choice of orbitals often changes a share by 10 to 60% of itself, and typically moves a centre by 0.1 eV, or by 0.3 for an early metal's d and 0.7 for a metal's p."}, "notes": ["Our DFT code projects the states on free atoms' orbitals, made orthogonal by Löwdin's method, and our own script averages over energy, so counts and shares are approximate.", "A shell's centre is the mean energy of the middle 80% of its filled states, over all its element's atoms, and its marks are the means around their 10% and 90% points. Its count includes its share of the bonds, so a formally empty shell has one too.", "Energies are from the Fermi level, and states are counted down to −12 eV, or −17 for Ge 4s and Ge 4p. A shell may have gaps between its marks, so its centre is a mean and needn't be a level. Weight in a distant band can pull a mark far out, and the centre too.", "Densities of states are of both spins, and are converged to about 5%, except beside narrow peaks and in dips. Those at the Fermi level are averaged over about 0.1 eV, so beside a steep edge they take in its tail.", "The rest of the states lies in shells that aren't named, such as most elements' outer s, or in no orbital, as between the atoms. Most metals' empty p shells aren't projected on, so their neighbours' counts and shares take in part of that weight.", "The empty d shell of Sr is projected on for the shares, and not for the counts.", "The d shell of Sr is wide enough to take in part of the neighbours' states, so its weight at the Fermi level can be too high."], "values": {"filled_shells": {"Pd 4d": {"electrons_per_atom": 9.4, "centre_eV": -3.17, "lower_mark_eV": -4.1, "upper_mark_eV": -2.0}, "Ge 4s": {"electrons_per_atom": 1.6, "centre_eV": -8.38, "lower_mark_eV": -9.1, "upper_mark_eV": -3.7}, "Ge 4p": {"electrons_per_atom": 3.3, "centre_eV": -2.15, "lower_mark_eV": -4.2, "upper_mark_eV": -0.3}}, "states_at_the_fermi_level_per_eV_per_atom": 0.42, "mean_states_per_eV_per_atom_in_ranges_from_the_fermi_level": {"−1.5 to 0 eV": 0.54, "−0.3 to 0 eV": 0.49, "0 to 0.3 eV": 0.38, "0 to 1.5 eV": 0.44}, "shares_at_the_fermi_level_percent": {"Ge 4p": 49, "Sr 4d": 23, "Pd 4d": 19, "Ge 4s": 2, "the rest": 6}, "states_at_the_fermi_level_per_eV_per_atom_of_its_element": {"Sr 4d": 0.29, "Pd 4d": 0.25, "Ge 4s": 0.027, "Ge 4p": 0.62}}, "structure": {"cell": {"a": 4.504, "c": 14.232}, "sites": [["Sr", "4a", 0, 0, 0], ["Pd", "4a", 0, 0, 0.4104], ["Ge", "4a", 0, 0, 0.5828]], "relaxed_in": "r²SCAN", "starting_structure": "a calculated one from the Alexandria database"}, "ground_state": {"method": "r²SCAN", "program": "our DFT code", "energy_above_hull_meV_per_atom": 34, "magnetic_order": "none"}, "notes_on_the_results": {"notes": ["Within 1.5 eV of the Fermi level the density of states, per eV and atom and averaged over about 0.1 eV, is highest (0.85) at −0.45 eV. It stays above half of that from −1.08 to −0.03 eV. Within 1.5 eV of the Fermi level it is lowest (0.24) at −1.30 eV.", "The remaining notes are on the crystal's structure and ground state.", "The crystal lies 34 meV per atom above another structure of this formula, one from Alexandria in space group P2_1/c."]}, "run_times": {"this_property": ["Our DFT code, r²SCAN single point with density of states, 2 runs (6 atoms, 8×8×8 k-mesh, 15×15×15 k-mesh for the density of states): 17 to 32 s each on 16 vCPUs.", "Of these, the runs added for the analysis of the shells (methods run: r²SCAN) used 8.5 vCPU-minutes.", "Of these, the runs added for the analysis of the Fermi level (methods run: r²SCAN) used 4.5 vCPU-minutes.", "A calculation may also rest on runs that weren't added for it."]}}